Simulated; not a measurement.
{"formula": "Ac2AsH2I", "space_group": "P-3m1", "property": "elastic stiffness", "method": {"name": "r²SCAN, from the stresses under strains of about 1% with the atoms relaxed, at 0 K", "program": "dft", "known_error": "In our tests of r²SCAN on semiconductors and insulators without moments, the bulk modulus was typically 6% from the measured one (167 crystals), and the shear modulus 4%, mostly too high (57)."}, "notes": ["The constants are the independent ones, in Voigt's notation, with x along a and y in the plane of a and b.", "The first three moduli are a polycrystal's, as Hill's means of Reuss's and Voigt's bounds, and they give the sound speeds and the Debye temperature. The hydrostatic bulk modulus is a single crystal's, in the limit of zero pressure. The minimum conductivity is Cahill's estimate of what vibrations alone would carry in the same solid fully disordered, at high temperature, and isn't the crystal's.", "An elastically stable crystal can still have unstable vibrations.", "The values leave out spin–orbit coupling.", "The remaining notes are on the crystal's structure and ground state.", "The gap in r²SCAN is typically 20 to 30% too narrow, by our tests."], "values": {"bulk_modulus_GPa": 49.3, "shear_modulus_GPa": 35.5, "young_modulus_GPa": 85.8, "poisson_ratio": 0.21, "elastically_stable": true, "elastic_constants_GPa": {"C11": 110, "C12": 27.6, "C13": 24.7, "C33": 76.9, "C44": 32.8, "C14": -3.8}, "density_g_per_cm3": 7.35, "hydrostatic_bulk_modulus_GPa": 48.5, "bulk_modulus_bounds_GPa": [48.5, 50.0], "shear_modulus_bounds_GPa": [35.0, 36.0], "universal_anisotropy_index": 0.17, "bulk_over_shear_modulus": 1.39, "young_moduli_along_x_y_z_GPa": [97.3, 97.3, 68.0], "linear_compressibilities_along_x_y_z_per_TPa": [5.59, 5.59, 9.41], "longitudinal_sound_speed_km_per_s": 3.63, "transverse_sound_speed_km_per_s": 2.2, "mean_sound_speed_km_per_s": 2.43, "debye_temperature_K": 248, "minimum_lattice_thermal_conductivity_W_per_m_K": 0.53}, "structure": {"cell": {"a": 4.361, "c": 9.03}, "sites": [["Ac", "2d", "1/3", "2/3", 0.2109], ["As", "1a", 0, 0, 0], ["H", "2d", "1/3", "2/3", 0.7533], ["I", "1b", 0, 0, 0.5]], "relaxed_in": "r²SCAN", "starting_structure": "a calculated one from the Alexandria database"}, "ground_state": {"method": "r²SCAN", "program": "dft", "energy_above_hull_meV_per_atom": 0, "magnetic_order": "none"}, "run_times": {"this_property": ["r²SCAN relaxation in a fixed cell for the elastic constants, 4 runs (6 atoms, 196 k-points): from 22 s (4 steps) to 53 s (5 steps) on 16 vCPUs (Intel Xeon), summing to 2.1 min.", "r²SCAN relaxation in a fixed cell for the elastic constants (6 atoms, 196 k-points, 1 step): 20 s on 4 vCPUs (Intel Xeon).", "Together these used 36 vCPU-minutes."]}}